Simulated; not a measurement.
{"material": "amorphous SiO₂/largely crystalline HfO₂ with an oxide layer of 75% Sn and 25% Mo", "family": "dipole layers between amorphous silica and largely crystalline hafnia", "design": {"dopant": "Sn", "codopant": "Mo", "share": 25}, "added_cations_1e14_per_cm2": {"Mo": 1.81, "Sn": 5.44}, "method": "Learned potentials made this structure. NEP89 quenched the two films, and PET-MAD relaxed them, and then, with every mass set to 25 u, melted the middle of the stack at 5000 K, held it at 3200 K for 4.5 ps, cooled it to 1400 K in 9 ps and then to 100 K, and relaxed it. r²SCAN at 500 eV (PAW, Γ point, dipole correction) then relaxed it for up to 12 steps, towards 0.12 eV/Å. Atoms tagged 0 stayed where the potentials put them, and those tagged 2 moved as one body. The undoped stacks' and crystalline oxides' values were calculated beforehand in the DFT code, with the same PAW files. A threshold shift is the vacuum step of a blank, which is the same stack with a layer of HfO₂, less this stack's.", "check_against_measurements": "This method missed its check: for six elements, differences between mean shifts were 0.32 V off, where 0.25 was allowed and predicting no change gives 0.44. That supports a large change's direction, and not its size. The other quantities are unchecked. No measured shift was compared for Mo. No measured shift was compared for Sn.", "limits": "There is no silicon channel, gate metal or fixed charge, and the layer was put at the interface by hand. The potentials have no explicit long-range electrostatics. PET-MAD's energies favour large dipoles more than r²SCAN's do, so it probably exaggerates differences between layers. The slab's free faces can set its gap. The melt's height is fixed by an assumed volume for each oxide, which the added thickness mostly repeats.", "note": "This is one small glass. Its step scatters from glass to glass by 0.6 to 1.2 V, depending on the layer, so only the mean of many is a prediction. A state's shares are as the DFT code divides it among the atoms, and another division would give other shares.", "zero_of_the_shifts": "The blank only adds HfO₂ to HfO₂, which should shift nothing, yet its vacuum step lies 0.26 ± 0.05 V from that of the stack with no layer, for an unknown cause. So the zero of these shifts is unsure by about that much, and those from the blank were mostly more negative than the measured ones. This layer's mean shift is negative from the blank and positive from the stack with no layer, so the calculation doesn't show which way it moves a threshold.", "threshold_shift_of_all_cells_V": {"mean": -0.128, "standard_error": 0.074, "cells": 120, "mean_from_the_stack_with_no_layer": 0.146}, "r2SCAN": {"vacuum_step_hafnia_less_silica_eV": -1.575, "slab_gap_eV": 2.658, "highest_filled_state_shares": {"O": 0.95, "Si": 0.0, "Hf": 0.04, "Sn": 0.0, "Mo": 0.0}, "lowest_empty_state_shares": {"O": 0.4, "Si": 0.0, "Hf": 0.01, "Sn": 0.09, "Mo": 0.49}, "threshold_shift_V": 0.827, "largest_force_left_eV_per_angstrom": 0.073, "dopants": {"Mo": {"effective_coordination_number": 3.77, "oxygen_bond_angstrom": 1.777, "share_of_its_oxygens_on_Si": 0.0, "share_of_its_oxygens_on_Hf": 0.38}, "Sn": {"effective_coordination_number": 5.2, "oxygen_bond_angstrom": 2.044, "share_of_its_oxygens_on_Si": 0.12, "share_of_its_oxygens_on_Hf": 0.72}}, "Si_O_Si_bridges": 46, "oxygens_on_one_Si": 4, "O_O_bonds": 0}, "structure_from_the_learned_potentials": {"cell_angstrom": [10.5, 10.5, 30.0], "elements": "O Si Si O Si Si O O O O O O O O Si Si O Si O O Si O Si O O O O O O O O O Si Si Si Si O Si O O O O O O O O O Si Si Si O O Si O Si Si Si O O Si O Si O O O O O O O O Si O O O O Hf O Hf Hf O O Hf O O Hf O O O O O O O O O Hf O O O O Hf Hf O Hf Hf Hf O O Hf O Hf O O Hf Hf Hf O Hf O Hf Hf O Hf O O O O O O O O O O O O Hf O O Hf O O Hf Hf O O Sn Sn O O O O O O O Mo O Sn Sn O O Sn O O Sn O O O O Mo O O", "tags": "00111101010010011110101010000111100000111001111110000100010111100000100121211221211121122222111212121221122221222221121211111112212111122221121211111111111111111111111111", "positions_angstrom": [[3.792, 8.636, 7.806], [7.759, 6.128, 6.073], [9.842, 1.03, 9.492], [5.385, 9.343, 12.35], [10.496, 8.691, 9.028], [1.965, 9.543, 11.196], [2.529, 9.743, 5.877], [4.068, 5.244, 9.998], [0.84, 8.974, 7.68], [9.633, 7.34, 9.139], [9.82, 1.981, 8.208], [0.315, 0.647, 6.188], [1.02, 8.641, 10.261], [5.934, 2.507, 5.782], [5.158, 8.145, 8.547], [5.997, 0.269, 11.871], [3.192, 2.493, 10.265], [3.156, 1.176, 9.27], [9.417, 5.754, 16.463], [5.305, 6.587, 8.165], [0.078, 1.148, 11.748], [7.894, 6.068, 7.684], [4.902, 5.296, 11.393], [7.062, 10.428, 5.737], [6.714, 2.884, 9.965], [6.581, 5.103, 5.625], [7.075, 1.338, 7.935], [5.059, 8.904, 5.5], [7.426, 7.683, 5.664], [4.959, 8.264, 10.117], [2.934, 8.534, 11.989], [4.947, 1.486, 11.993], [7.566, 4.079, 10.707], [0.003, 4.905, 6.212], [1.467, 10.311, 6.962], [2.9, 5.617, 6.006], [6.392, 8.9, 7.805], [5.436, 4.038, 6.09], [4.354, 4.015, 12.198], [4.693, 6.685, 12.191], [6.387, 0.31, 10.291], [0.161, 3.307, 6.059], [8.515, 2.015, 5.886], [6.481, 5.207, 11.092], [0.962, 10.361, 12.205], [9.091, 1.084, 10.961], [0.762, 1.459, 10.258], [9.177, 3.217, 13.375], [6.138, 1.519, 9.218], [7.073, 1.446, 6.316], [10.377, 5.223, 7.811], [4.625, 1.343, 8.514], [3.629, 8.592, 6.17], [8.708, 4.823, 9.814], [6.535, 8.962, 6.166], [9.963, 1.967, 6.588], [4.356, 5.309, 8.43], [2.545, 4.172, 15.237], [9.2, 5.596, 5.491], [3.745, 2.551, 11.8], [3.012, 10.428, 10.308], [4.484, 8.2, 11.666], [9.551, 10.002, 9.059], [1.372, 5.433, 5.538], [4.016, 4.548, 5.419], [2.956, 5.472, 7.631], [5.168, 4.098, 7.705], [2.117, 0.875, 8.035], [9.892, 4.29, 14.341], [3.246, 7.139, 5.598], [9.157, 5.873, 8.664], [7.185, 0.507, 12.946], [4.216, 7.518, 24.581], [2.536, 3.783, 19.038], [0.718, 10.332, 24.536], [5.925, 10.462, 20.43], [4.241, 9.339, 21.046], [0.718, 3.712, 23.046], [4.218, 8.964, 23.059], [9.417, 1.615, 18.852], [5.97, 5.127, 22.565], [2.533, 5.31, 20.475], [2.297, 0.89, 15.69], [7.636, 6.523, 20.589], [4.217, 3.712, 23.048], [2.732, 1.047, 18.578], [4.168, 1.274, 20.668], [5.97, 10.377, 22.575], [0.717, 5.078, 24.521], [7.715, 10.332, 24.536], [7.72, 5.079, 24.521], [2.468, 5.126, 22.565], [7.62, 3.979, 20.93], [0.627, 9.528, 17.713], [2.564, 10.463, 20.482], [7.715, 2.274, 24.577], [9.944, 1.511, 16.31], [7.715, 7.519, 24.58], [7.722, 1.222, 20.726], [5.966, 6.374, 24.151], [7.633, 7.97, 19.06], [4.215, 2.272, 24.579], [0.718, 8.966, 23.062], [0.55, 2.847, 19.252], [5.857, 4.73, 17.133], [2.468, 2.597, 22.764], [9.468, 7.851, 22.77], [7.717, 8.965, 23.06], [9.466, 10.378, 22.58], [5.922, 5.366, 20.487], [5.966, 7.851, 22.768], [2.467, 10.378, 22.577], [9.466, 6.373, 24.151], [9.466, 1.13, 24.16], [2.467, 6.374, 24.151], [0.598, 9.236, 20.766], [9.478, 5.554, 20.504], [0.717, 2.274, 24.576], [7.682, 2.706, 19.295], [5.967, 1.127, 24.158], [9.401, 4.104, 19.153], [9.426, 0.148, 20.392], [0.867, 6.512, 20.695], [3.828, 8.792, 16.775], [0.741, 4.006, 20.911], [2.686, 8.854, 19.111], [6.012, 1.402, 18.888], [9.466, 2.599, 22.766], [4.221, 10.33, 24.533], [4.184, 6.497, 20.155], [4.218, 5.078, 24.522], [4.222, 4.049, 20.96], [9.537, 7.086, 19.028], [0.807, 1.234, 20.491], [4.295, 7.591, 18.311], [9.468, 5.126, 22.564], [5.965, 2.598, 22.765], [7.716, 3.713, 23.047], [2.468, 7.852, 22.769], [5.896, 3.929, 19.049], [3.203, 2.366, 14.846], [2.467, 1.129, 24.159], [7.737, 9.189, 20.842], [0.717, 7.518, 24.58], [6.863, 1.193, 14.739], [4.257, 2.49, 19.062], [8.8, 9.688, 18.602], [8.315, 3.638, 12.08], [7.664, 3.475, 17.188], [2.682, 2.212, 12.948], [6.736, 5.603, 15.52], [5.13, 1.963, 14.918], [4.195, 5.937, 17.021], [9.311, 10.428, 16.807], [6.237, 6.37, 18.433], [2.474, 10.129, 17.152], [0.85, 7.918, 19.155], [4.258, 3.326, 17.154], [2.084, 6.35, 18.388], [9.464, 3.667, 16.227], [7.526, 0.299, 16.358], [5.793, 8.922, 18.992], [2.505, 4.741, 17.098], [8.185, 2.624, 14.559], [9.749, 9.457, 15.512], [10.336, 2.152, 12.959], [7.743, 8.013, 16.881], [8.143, 6.749, 15.682], [8.526, 7.371, 14.162], [0.706, 3.661, 17.283]]}, "structure_after_r2SCAN": {"cell_angstrom": [10.5, 10.5, 30.0], "elements": "O Si Si O Si Si O O O O O O O O Si Si O Si O O Si O Si O O O O O O O O O Si Si Si Si O Si O O O O O O O O O Si Si Si O O Si O Si Si Si O O Si O Si O O O O O O O O Si O O O O Hf O Hf Hf O O Hf O O Hf O O O O O O O O O Hf O O O O Hf Hf O Hf Hf Hf O O Hf O Hf O O Hf Hf Hf O Hf O Hf Hf O Hf O O O O O O O O O O O O Hf O O Hf O O Hf Hf O O Sn Sn O O O O O O O Mo O Sn Sn O O Sn O O Sn O O O O Mo O O", "tags": "00111101010010011110101010000111100000111001111110000100010111100000100121211221211121122222111212121221122221222221121211111112212111122221121211111111111111111111111111", "positions_angstrom": [[3.792, 8.636, 7.806], [7.759, 6.128, 6.073], [9.821, 1.05, 9.514], [5.411, 9.314, 12.371], [10.493, 8.698, 9.03], [1.936, 9.571, 11.216], [2.529, 9.743, 5.877], [4.057, 5.235, 9.994], [0.84, 8.974, 7.68], [9.631, 7.345, 9.136], [9.82, 1.981, 8.208], [0.315, 0.647, 6.188], [0.992, 8.663, 10.285], [5.934, 2.507, 5.782], [5.158, 8.145, 8.547], [5.824, 0.321, 11.936], [3.173, 2.505, 10.243], [3.155, 1.179, 9.261], [9.002, 6.204, 16.102], [5.305, 6.587, 8.165], [-0.034, 1.143, 11.8], [7.894, 6.068, 7.684], [4.918, 5.305, 11.365], [7.062, 10.428, 5.737], [6.674, 2.938, 9.934], [6.581, 5.103, 5.625], [7.075, 1.338, 7.935], [5.059, 8.904, 5.5], [7.426, 7.683, 5.664], [4.945, 8.275, 10.118], [2.934, 8.578, 12.0], [4.591, 1.353, 12.151], [7.548, 4.118, 10.663], [0.003, 4.905, 6.212], [1.467, 10.311, 6.962], [2.9, 5.617, 6.006], [6.392, 8.9, 7.805], [5.436, 4.038, 6.09], [4.473, 3.971, 12.149], [4.652, 6.675, 12.179], [6.259, 0.426, 10.376], [0.161, 3.307, 6.059], [8.515, 2.015, 5.886], [6.496, 5.28, 11.045], [0.932, 10.394, 12.23], [9.013, 1.035, 10.962], [0.685, 1.533, 10.341], [9.061, 3.273, 13.37], [6.121, 1.558, 9.208], [7.073, 1.446, 6.316], [10.377, 5.223, 7.811], [4.625, 1.343, 8.514], [3.629, 8.592, 6.17], [8.718, 4.819, 9.795], [6.535, 8.962, 6.166], [9.963, 1.967, 6.588], [4.356, 5.309, 8.43], [2.141, 4.804, 15.158], [9.2, 5.596, 5.491], [3.619, 2.61, 11.809], [2.964, 10.442, 10.298], [4.476, 8.203, 11.669], [9.567, 10.023, 9.051], [1.372, 5.433, 5.538], [4.016, 4.548, 5.419], [2.956, 5.472, 7.631], [5.168, 4.098, 7.705], [2.117, 0.875, 8.035], [9.834, 4.35, 14.284], [3.246, 7.139, 5.598], [9.157, 5.873, 8.664], [6.937, 0.758, 13.032], [3.748, 8.206, 24.525], [2.115, 4.401, 18.965], [0.251, 11.021, 24.48], [5.47, 11.1, 20.361], [3.788, 10.0, 20.977], [0.25, 4.401, 22.99], [3.751, 9.652, 23.003], [8.955, 2.287, 18.877], [5.502, 5.816, 22.508], [2.087, 5.949, 20.412], [1.938, 1.524, 15.649], [7.176, 7.175, 20.529], [3.75, 4.4, 22.992], [2.277, 1.627, 18.486], [3.7, 1.94, 20.564], [5.502, 11.066, 22.518], [0.249, 5.766, 24.465], [7.248, 11.02, 24.479], [7.252, 5.767, 24.465], [2.0, 5.815, 22.509], [7.143, 4.64, 20.861], [0.181, 10.016, 17.562], [2.108, 11.097, 20.413], [7.248, 2.962, 24.521], [9.504, 1.958, 16.346], [7.248, 8.207, 24.524], [7.234, 1.874, 20.674], [5.499, 7.062, 24.095], [7.197, 8.59, 18.996], [3.748, 2.96, 24.523], [0.25, 9.654, 23.005], [0.094, 3.486, 19.217], [5.417, 5.331, 17.058], [2.001, 3.286, 22.708], [9.0, 8.54, 22.713], [7.25, 9.654, 23.004], [8.999, 11.066, 22.523], [5.458, 6.006, 20.423], [5.499, 8.539, 22.712], [1.999, 11.067, 22.521], [8.999, 7.061, 24.095], [8.998, 1.819, 24.104], [2.0, 7.062, 24.095], [0.131, 9.884, 20.679], [9.024, 6.201, 20.445], [0.25, 2.963, 24.52], [7.219, 3.342, 19.252], [5.499, 1.815, 24.102], [8.948, 4.76, 19.095], [8.964, 0.8, 20.343], [0.423, 7.168, 20.634], [3.364, 9.377, 16.694], [0.293, 4.669, 20.85], [2.236, 9.467, 19.047], [5.562, 2.015, 18.8], [8.999, 3.287, 22.709], [3.754, 11.018, 24.477], [3.724, 7.147, 20.062], [3.751, 5.766, 24.465], [3.764, 4.746, 20.925], [9.094, 7.692, 18.957], [0.379, 1.877, 20.432], [3.874, 8.214, 18.236], [9.001, 5.815, 22.508], [5.498, 3.287, 22.709], [7.248, 4.402, 22.99], [2.0, 8.541, 22.713], [5.401, 4.549, 18.976], [2.843, 2.995, 14.807], [2.0, 1.817, 24.103], [7.275, 9.847, 20.774], [0.25, 8.207, 24.524], [6.424, 1.685, 14.656], [3.797, 3.075, 18.914], [8.392, 10.3, 18.558], [8.298, 3.647, 12.01], [7.239, 4.082, 17.1], [2.442, 2.615, 12.894], [6.244, 6.283, 15.465], [4.787, 2.615, 14.87], [3.746, 6.512, 17.004], [8.843, 10.855, 16.687], [5.821, 6.989, 18.344], [2.007, 10.71, 17.066], [0.403, 8.536, 19.082], [3.813, 3.899, 17.027], [1.591, 6.947, 18.302], [9.058, 4.119, 16.128], [7.072, 0.773, 16.267], [5.361, 9.546, 18.912], [2.039, 5.349, 17.022], [7.869, 3.003, 14.502], [9.338, 9.974, 15.344], [10.105, 2.06, 13.066], [7.482, 8.597, 16.813], [7.72, 7.331, 15.549], [8.016, 7.951, 14.015], [0.267, 4.204, 17.224]]}, "run_times": ["melt and quench of 2 cells with the learned potential PET-MAD, 64 runs (170 atoms): 3,435 to 5,877 s each on 4 vCPUs (AMD EPYC, Intel Xeon).", "r²SCAN relaxation, 128 runs (170 atoms): 149 to 1,060 s each on 16 vCPUs (AMD EPYC, Intel Xeon).", "HSE06 single point, 3 runs (170 atoms): 478 to 799 s each on 16 vCPUs (AMD EPYC, Intel Xeon)."]}